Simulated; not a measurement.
{"formula": "FePt2", "space_group": "P-62m", "property": "orbital make-up of the electronic states", "method": {"name": "r²SCAN, with Löwdin's projections of the states", "program": "our DFT code", "known_error": "In our tests on 61 crystals, our DFT code and VASP agreed within 0.05 eV on a centre and 1 point on a share nine times in ten, but another choice of orbitals often changes a share by 10 to 60% of itself, and typically moves a centre by 0.1 eV, or by 0.3 for an early metal's d and 0.7 for a metal's p."}, "notes": ["Our DFT code projects the states on free atoms' orbitals, made orthogonal by Löwdin's method, and our own script averages over energy, so counts and shares are approximate.", "A shell's centre is the mean energy of the middle 80% of its filled states, over all its element's atoms, and its marks are the means around their 10% and 90% points. Its count includes its share of the bonds, so a formally empty shell has one too.", "Energies are from the Fermi level, and states are counted down to −12 eV. A shell may have gaps between its marks, so its centre is a mean and needn't be a level. Weight in a distant band can pull a mark far out, and the centre too.", "Densities of states are of both spins, and are converged to about 5%, except beside narrow peaks and in dips. Those at the Fermi level are averaged over about 0.1 eV, so beside a steep edge they take in its tail.", "The rest of the states lies in shells that aren't named, such as most elements' outer s, or in no orbital, as between the atoms. Most metals' empty p shells aren't projected on, so their neighbours' counts and shares take in part of that weight.", "These states are calculated without spin–orbit coupling, which would split Pt 5d.", "The remaining notes are on the crystal's structure and ground state.", "r²SCAN puts the magnetic metals Cr, Fe and Co too low in energy beside many of their compounds, so one that has been made can seem unstable, most of all where that element is among its competing phases.", "r²SCAN can give a metal moments that are too large, or that the real one lacks, and can choose the wrong order."], "caution": "The crystal's structure or ground state is in some doubt; see the notes after the results.", "values": {"filled_shells": {"Fe 3d": {"electrons_per_atom": 6.5, "centre_eV": -3.6, "lower_mark_eV": -5.8, "upper_mark_eV": -1.0}, "Pt 5d": {"electrons_per_atom": 9.0, "centre_eV": -3.5, "lower_mark_eV": -6.0, "upper_mark_eV": -1.0}}, "states_at_the_fermi_level_per_eV_per_atom": 0.55, "mean_states_per_eV_per_atom_in_ranges_from_the_fermi_level": {"−1.5 to 0 eV": 0.98, "−0.3 to 0 eV": 0.62, "0 to 0.3 eV": 0.56, "0 to 1.5 eV": 0.81}, "shares_at_the_fermi_level_percent": {"Pt 5d": 42, "Fe 3d": 39, "the rest": 18}, "states_at_the_fermi_level_per_eV_per_atom_of_its_element": {"Fe 3d": 0.65, "Pt 5d": 0.35}}, "structure": {"cell": {"a": 7.39, "c": 2.751}, "sites": [["Fe", "1a", 0, 0, 0], ["Fe", "2d", "1/3", "2/3", 0.5], ["Pt", "3f", 0.366, 0, 0], ["Pt", "3g", 0.7031, 0, 0.5]], "relaxed_in": "r²SCAN", "starting_structure": "a calculated one from the Alexandria database"}, "ground_state": {"method": "r²SCAN", "program": "our DFT code", "energy_above_hull_meV_per_atom": 41, "magnetic_order": "ferromagnetic"}, "notes_on_the_results": {"notes": ["Within 1.5 eV of the Fermi level the density of states, per eV and atom and averaged over about 0.1 eV, is highest (1.63) at +1.45 eV. Within 1.5 eV of the Fermi level it is lowest (0.53) at +0.55 eV.", "The remaining notes are on the crystal's structure and ground state.", "Another structure of this formula, one from Alexandria in space group I4/mmm, lies 37 meV per atom below the crystal."]}, "run_times": {"this_property": ["Our DFT code, r²SCAN single point with density of states (9 atoms, 468 k-points, 2,904-point k-mesh for the density of states, spin-polarised): 2.2 min on 16 vCPUs (Intel Xeon)."]}}